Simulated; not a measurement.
{"formula": "YCu2In", "space_group": "P6_3/mmc", "property": "optical response and colour of a metal", "method": {"name": "r²SCAN", "program": "dft", "known_error": "In our tests on 21 metals, its reflectance near 633 nm missed the measured one by 4 percentage points in the median, but by 19 to 28 in copper, TiN and AuAl₂, and in an earlier test by 38 in VN."}, "notes": ["The spectrum is that of independent particles, without local fields or spin–orbit coupling. The free electrons' damping isn't calculated, but taken as 0.1 eV. The transitions between bands are smeared by 0.1 eV, and their lifetimes, which would smooth peaks and dips, are left out.", "A reflectance is a flat surface's at normal incidence, and the colour is that of its mirror reflection in daylight. They and ε are means over polarisations. The film is free-standing and has that mean ε, and the sunlight is AM1.5G. The sphere is far smaller than the wavelength, and a value for a range is a mean over photon energy. The dip is the lowest clear local minimum from 390 to 750 nm, and its place is only rough.", "r²SCAN puts the filled d bands of Cu too high, so any transitions from them begin too low, in a true metal by some tenths of an eV.", "The lowest plasmon is taken as the first energy at which ε₁ rises through zero with an ε₂ under 2, or under 5 if that zero is sharp. The strongest peak of energy loss can lie far higher. Over 8 eV ε₁ often grazes zero, so the plasmon can be many eV wide, and another zero could have counted. Its energy hasn't been tested against measurement."], "values": {"unscreened_plasma_energy_of_free_electrons_eV": 4.68, "least_unscreened_plasma_energy_over_polarisations_eV": 4.27, "polarisation_of_plasmon_and_onset": "across c", "lowest_plasmon_eV": 12.65, "interband_onset_eV": null, "reflectance_percent": {"450 nm": 45, "550 nm": 43, "633 nm": 38, "650 nm": 37}, "permittivity_at_633_nm": {"ε1": 3.0, "ε2": 9.4}, "dip_in_reflectance": {"wavelength_nm": 660, "reflectance_percent": 36}, "interband_ε2": {"0.5 eV": 70, "0.75 eV": 34, "1 eV": 21, "1.25 eV": 16, "1.5 eV": 14, "2 eV": 9.9, "3 eV": 12, "5 eV": 7.8}, "colour_CIELAB": {"L*": 72, "a*": -3, "b*": -1, "C*": 3}, "sunlight_absorbed_by_an_opaque_piece_percent": 43, "daylight_through_a_10_nm_film_percent": 34, "width_of_hyperbolic_range_eV": 0.0, "absorption_of_a_small_sphere_in_water_um2_per_um3": {"400 to 700 nm": 17, "700 to 1350 nm": 9.3}, "mean_interband_ε2_from_800_to_2500_nm": 27}, "structure": {"cell": {"a": 4.513, "c": 8.415}, "sites": [["Y", "2c", "1/3", "2/3", 0.25], ["Cu", "4f", "1/3", "2/3", 0.5932], ["In", "2a", 0, 0, 0]], "relaxed_in": "r²SCAN", "starting_structure": "a calculated one from the Alexandria database"}, "ground_state": {"method": "r²SCAN", "program": "dft", "energy_above_hull_meV_per_atom": 40, "magnetic_order": "none"}, "notes_on_the_results": {"notes": ["The free electrons' plasma energy is 4.68 eV (4.9 across c and 4.3 along c). The plasmon is given for light polarised across c, where the crystal conducts best. That polarisation's ε₁ first rises through zero at 1.80 eV, but with an ε₂ of 5.3 that is too damped to count as a plasmon. The lowest zero that is sharp, or has little loss, is the plasmon at 12.65 eV.", "Up to 8 eV, the mean ε₂ of the transitions between bands has a local peak of 13 at 3.5 eV. For light polarised across c, the ε₂ of the transitions between bands is already over 1 at 0.3 eV, the lowest energy that is looked at, so no onset is given. A clear window, in which it stays under 1 just above the plasmon, is looked for only where the plasmon lies under 5 eV.", "At 633 nm, by axis, ε is 6.0 + 7.9i across c and −3.1 + 12i along c. Depending on the polarisation, it reflects 32% across c and 51% along c, a contrast of 19 points.", "Between 0.5 and 5 eV, a small sphere of it in water absorbs with its most prominent peak at 1.73 eV, where its cross-section for each volume is 26 μm² per μm³ and ε is −2.6 + 5.6i for the polarisation that absorbs most. By 5 eV that cross-section has risen further, to 72. The sphere's plasmon needs ε₁ near −3.5 and a small ε₂.", "From 1.80 eV to 2.17 eV, ε₁ is negative for one polarisation and positive for another, and that is the widest of several such stretches. But to count as hyperbolic it has to be larger in size than ε₂ in both, and no such range is 0.05 eV wide. Within that stretch it comes nearest at 1.88 eV, where ε is 3.3 + 5.9i across c and −3.8 + 14i along c."]}, "run_times": {"this_property": ["r²SCAN single point with independent-particle optics (8 atoms, 500 k-points, 117 bands, k·p interpolation between the k-points): 89 s on 4 vCPUs (Intel Xeon)."]}}